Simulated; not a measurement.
{"formula": "LaYCr2C3", "space_group": "Cm", "property": "Bader charges", "method": {"name": "r²SCAN, with Bader's analysis of the density", "program": "our DFT code", "known_error": "In our tests on over 100 crystals, our DFT code's and VASP's mean charges of an element differed by 0.01 e in the median, and by about 0.3 e at most, in perchlorates, where our DFT code's match a calculation with all the electrons."}, "notes": ["Sites are numbered by element in the order of the structure's list, and are given only where an element's atoms differ by 0.05 e or more.", "A Bader charge is not an oxidation state: in a salt it's usually smaller, and in an alloy it also counts how the atoms share the space.", "Our own script averages the atoms' charges, and gives any maximum of the density on a bond between two like atoms of a non-metal or metalloid to those atoms.", "Electrons between the atoms, as in an electride, count as an atom's unless the density has a maximum there.", "The remaining notes are on the crystal's structure and ground state.", "r²SCAN puts the magnetic metals Cr, Fe and Co too low in energy beside many of their compounds, so one that has been made can seem unstable, most of all where that element is among its competing phases.", "r²SCAN can give a metal moments that are too large, or that the real one lacks, and can choose the wrong order."], "structure": {"cell": {"a": 10.449, "b": 3.482, "c": 5.735, "beta": 104.68}, "sites": [["La", "2a", 0, 0, 0], ["Y", "2a", 0.2042, 0, 0.6394], ["Cr", "2a", 0.443, 0, 0.4301], ["Cr", "2a", 0.7591, 0, 0.2276], ["C", "2a", 0.3035, 0, 0.1081], ["C", "2a", 0.6038, 0, 0.338], ["C", "2a", 0.8899, 0, 0.5397]], "relaxed_in": "r²SCAN", "starting_structure": "a calculated one from the Open Quantum Materials Database"}, "values": {"mean_charges_e": {"La": 1.47, "Y": 1.72, "Cr": 1.0, "C": -1.73}, "charges_of_unlike_sites_e": {"Cr1": 0.96, "Cr2": 1.03}, "mean_basin_volumes_Å3": {"La": 20.6, "Y": 15.4, "Cr": 10.8, "C": 14.5}}, "ground_state": {"method": "r²SCAN", "program": "our DFT code", "energy_above_hull_meV_per_atom": 43, "magnetic_order": "antiferromagnetic"}, "run_times": {"this_property": ["Our DFT code, r²SCAN single point with Bader charges (14 atoms, 480 k-points, spin-polarised): 2.0 min on 16 vCPUs (AMD EPYC)."]}}